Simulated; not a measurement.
{"material": "P-62m Pt₂Ge(11-21) on Pmmn Ag₃Sn(001)", "family": "joints between two conductors", "design": {"substrate": "Ag3Sn", "film": "Pt2Ge", "fit": 1}, "method": "One abrupt interface between two stoichiometric slabs in vacuum, at 0 K, with the film strained to the substrate. Indices are on the axes of each space group's standard setting. Each crystal was relaxed beforehand in r²SCAN+rVV10 in VASP. The learned potential PET-MAD ranked its faces and endings, and with D3 chose the arrangement, and but for magnetic metals and some other magnets set the film's thinning and inner displacements and each slab's far face, which DFT holds as they are. r²SCAN+rVV10 in our DFT code (PAW, 480 eV, dipole correction) relaxed up to 6 Å on each side of the interface, and the same atoms of each slab alone, for up to three pairs of endings. The values are those of the pair with the highest work of separation less the cost of its two cuts, which is the potential's less what the bare slabs gain in DFT.", "check_against_measurements": {"summary": "The works were compared with published values for 30 pairs. The 6 pairs of solid elements, whose values rest on estimated surface energies, were 0.27 J/m² off (root mean square), but the 24 of a metal on a carbide, nitride or boride, mostly measured as liquid drops and then raised by 28% (the median by which the solid metals' calculated surface energies exceed their liquids' measured surface tensions), were 1.3 J/m² too high on average, and their differences hardly beat predicting none (1.15 against 1.26 J/m²). The work functions of 41 faces, nearly all of elements, were 0.31 eV off, and 0.11 eV too low on average. Works between other compounds, and the distance, are unchecked. About a fifth of the library was added after this comparison: most of its magnets, ordered alloys and semimetals, every crystal of over 24 atoms, and those with Pr, Nd or a noble gas.", "properties": {"work of separation": {"bar": "missed, with an error in a change of 1.18 J/m², against a bar of 0.45 and 1.44 for predicting no change", "least_change_taken_as_resolved": "1.45 J/m²"}, "contact potential": {"bar": "missed, with an error in a change of 0.41 eV, against a bar of 0.30 and 0.82 for predicting no change", "least_change_taken_as_resolved": "0.45 eV"}}}, "warnings": ["Nothing tests how far the two crystals would react in time, or whether this interface could be grown. Other faces, endings or oxygen contents can give very different values."], "caution": "Some of these results are doubtful; see the notes after them.", "substrate": {"formula": "Ag3Sn", "space_group": "Pmmn", "lattice_lengths_A": [4.764, 6.022, 5.165], "face": "(001)", "cells_in_the_ending": 1, "outer_planes_before_relaxing": "AgSn, Ag₂ at 0.9 Å, Ag₂ at 2.6 Å", "on_the_relaxed_bare_face": "each element's outermost atom lies at a depth of 0.0 Å for Sn and 0.3 Å for Ag", "bare_work_function_eV": 4.37}, "film": {"formula": "Pt2Ge", "space_group": "P-62m", "lattice_lengths_A": [6.712, 6.712, 3.548], "face": "(11-21)", "cells_in_the_ending": 1, "outer_planes_before_relaxing": "Pt₂Ge₂, Pt₃ at 0.7 Å, PtGe at 1.1 Å, Pt₂Ge₂ at 2.6 Å", "on_the_relaxed_bare_face": "each element's outermost atom lies at a depth of 0.0 Å for Pt and 0.1 Å for Ge", "note": "The lattice lengths are the unstrained crystal's, and the bare levels the strained film's.", "bare_work_function_eV": 5.22}, "fit": "1 cell of Pt₂Ge(11-21) on 2 of Ag₃Sn(001), with [2-1-1-3] along [110], in 57.4 Å² and 93 atoms; the film is strained by +3.6% and −2.5% in the plane and −0.8% along its normal", "values": {"work_of_separation_J_per_m2": 2.21, "shortest_distance_across_A": 2.6, "contact_potential_eV": 0.85}, "standard_errors": {}, "definitions": {"work_of_separation_J_per_m2": "The energy to part the interface into two relaxed slabs, with the film still strained.", "shortest_distance_across_A": "The shortest distance between an atom of the substrate and one of the film.", "contact_potential_eV": "The film's work function less the substrate's, on the bare faces that join."}, "search": ["the learned potential PET-MAD, with D3's dispersion, relaxed 32 placings, and has a work of separation of 2.25 J/m² for this one", "Ag₃Sn ends, before relaxing and in one cell of its face, in AgSn, Ag₂ at 0.9 Å, Ag₂ at 2.6 Å", "Pt₂Ge ends, before relaxing and in one cell of its face, in Pt₂Ge₂, Pt₃ at 0.7 Å, PtGe at 1.1 Å, Pt₂Ge₂ at 2.6 Å"], "other_endings": [], "bonding": "shortest distance across 2.60 Å (Pt–Sn, the film's atom first); contacts within 1.17 times their covalent radii and 0.7 Å of both atoms' shortest: Pt–Sn 8.7 per nm² at 2.60–2.96 Å, Pt–Ag 13.9 per nm² at 2.75–3.22 Å, Ge–Ag 1.7 per nm² at 2.98 Å", "structure": {"cell_A": [[4.764, 6.022, 0.0], [-4.764, 6.022, 0.0], [0.0, 0.0, 40.32]], "symbols": "Sn Ag Ag Ag Ag Ag Ag Sn Sn Ag Ag Ag Ag Ag Ag Sn Sn Ag Ag Ag Ag Ag Ag Sn Sn Ag Ag Ag Ag Ag Ag Sn Sn Ag Ag Ag Ag Ag Ag Sn Sn Ag Ag Ag Ag Ag Ag Sn Ge Pt Pt Pt Pt Pt Pt Ge Ge Ge Pt Pt Pt Pt Pt Pt Ge Ge Ge Pt Pt Pt Pt Pt Pt Ge Ge Ge Pt Pt Pt Pt Pt Pt Ge Ge Ge Pt Pt Pt Pt Pt Pt Ge Ge", "substrate_atoms": 48, "positions_from_the_learned_potential_A": [[-2.38, 6.02, 6.97], [-2.38, 9.03, 7.2], [0.0, 1.47, 7.84], [0.0, 4.55, 7.85], [-2.38, 7.5, 9.59], [2.38, 4.54, 9.6], [4.76, 6.02, 10.4], [-0.0, 3.01, 10.45], [-2.38, 6.02, 12.18], [2.38, 3.01, 12.2], [-0.0, 1.5, 13.05], [-0.0, 4.52, 13.05], [-2.38, 7.53, 14.73], [2.38, 4.52, 14.73], [0.0, 0.0, 15.58], [0.0, 3.01, 15.6], [-2.38, 6.01, 17.42], [2.37, 3.03, 17.37], [0.01, 1.56, 18.12], [0.04, 4.52, 18.23], [-2.35, 7.64, 19.94], [2.36, 4.52, 20.12], [-4.7, 5.99, 20.42], [-0.01, 2.94, 20.74], [2.38, 6.02, 6.97], [-2.38, 3.01, 7.2], [0.0, 7.49, 7.84], [0.0, 10.57, 7.85], [2.38, 7.5, 9.59], [-2.38, 4.54, 9.6], [-0.0, 6.02, 10.4], [-0.0, 9.03, 10.45], [2.38, 6.02, 12.18], [-2.38, 3.01, 12.2], [0.0, 7.53, 13.05], [0.0, 10.54, 13.05], [2.38, 7.53, 14.73], [-2.38, 4.52, 14.73], [0.0, 6.02, 15.58], [-0.0, 9.03, 15.6], [2.38, 6.03, 17.39], [-2.38, 3.02, 17.43], [-0.0, 7.48, 18.14], [-0.04, 10.55, 18.07], [2.43, 7.42, 20.01], [-2.25, 4.56, 19.98], [-0.02, 6.14, 20.67], [0.18, 9.09, 20.47], [1.05, 9.58, 33.35], [-1.36, 9.59, 33.0], [-1.86, 5.12, 32.7], [2.9, 8.01, 32.7], [0.59, 3.55, 32.67], [0.06, 7.24, 32.41], [0.08, 11.94, 32.43], [2.12, 5.66, 32.64], [-2.62, 7.49, 32.64], [-1.0, 3.56, 30.85], [1.22, 9.58, 30.77], [0.98, 5.3, 30.45], [0.99, 1.82, 30.45], [-1.55, 9.58, 30.28], [2.83, 7.35, 29.87], [-1.93, 5.79, 29.88], [0.15, 11.63, 29.94], [0.17, 7.53, 29.91], [1.59, 3.56, 28.48], [-0.9, 3.55, 28.35], [3.53, 5.29, 27.99], [-1.25, 7.86, 27.99], [1.06, 9.57, 27.91], [0.73, 1.31, 27.56], [0.73, 5.81, 27.57], [-2.02, 5.57, 27.4], [2.77, 7.57, 27.39], [-0.57, 9.48, 26.06], [1.65, 3.58, 25.88], [-3.41, 5.09, 25.46], [1.26, 7.76, 25.51], [-1.16, 3.38, 25.45], [-1.51, 7.2, 25.22], [3.4, 5.72, 25.21], [0.34, 5.46, 24.95], [0.6, 1.47, 25.02], [2.29, 8.66, 23.42], [-0.23, 8.33, 22.94], [-0.7, 4.48, 22.84], [-0.55, 1.21, 22.84], [1.73, 2.93, 22.8], [1.62, 6.15, 22.85], [-3.53, 4.77, 22.64], [3.55, 4.65, 23.02], [-2.02, 6.65, 22.82]], "relaxed_positions_A": [[-2.38, 6.02, 6.97], [-2.38, 9.03, 7.2], [0.0, 1.47, 7.84], [0.0, 4.55, 7.85], [-2.38, 7.5, 9.59], [2.38, 4.54, 9.6], [4.76, 6.02, 10.4], [-0.0, 3.01, 10.45], [-2.38, 6.02, 12.18], [2.38, 3.01, 12.2], [0.0, 1.5, 13.05], [0.0, 4.52, 13.05], [-2.38, 7.53, 14.73], [2.38, 4.52, 14.73], [0.0, 0.0, 15.58], [0.0, 3.01, 15.6], [-2.36, 6.01, 17.45], [2.38, 3.03, 17.35], [0.02, 1.57, 18.14], [0.05, 4.52, 18.29], [-2.34, 7.63, 19.93], [2.33, 4.52, 20.17], [-4.73, 6.0, 20.45], [-0.02, 2.88, 20.78], [2.38, 6.02, 6.97], [-2.38, 3.01, 7.2], [0.0, 7.49, 7.84], [0.0, 10.57, 7.85], [2.38, 7.5, 9.59], [-2.38, 4.54, 9.6], [-0.0, 6.02, 10.4], [-0.0, 9.03, 10.45], [2.38, 6.02, 12.18], [-2.38, 3.01, 12.2], [0.0, 7.53, 13.05], [0.0, 10.54, 13.05], [2.38, 7.53, 14.73], [-2.38, 4.52, 14.73], [0.0, 6.02, 15.58], [0.0, 9.03, 15.6], [2.39, 6.03, 17.44], [-2.37, 3.02, 17.45], [0.01, 7.49, 18.19], [-0.02, 10.52, 18.09], [2.4, 7.43, 20.04], [-2.27, 4.57, 20.04], [-0.02, 6.13, 20.74], [0.14, 9.12, 20.53], [1.13, 9.49, 33.37], [-1.29, 9.5, 33.02], [-1.79, 5.03, 32.72], [2.97, 7.92, 32.72], [0.66, 3.46, 32.69], [0.14, 7.15, 32.43], [0.15, 11.85, 32.45], [2.2, 5.57, 32.66], [-2.54, 7.4, 32.66], [-0.93, 3.47, 30.87], [1.29, 9.49, 30.79], [1.05, 5.21, 30.47], [1.06, 1.73, 30.47], [-1.47, 9.49, 30.3], [2.91, 7.26, 29.89], [-1.86, 5.7, 29.9], [0.23, 11.54, 29.95], [0.24, 7.44, 29.93], [1.67, 3.47, 28.5], [-0.83, 3.46, 28.37], [3.6, 5.2, 28.01], [-1.18, 7.77, 28.0], [1.13, 9.48, 27.93], [0.81, 1.22, 27.58], [0.81, 5.72, 27.59], [-1.94, 5.48, 27.44], [2.82, 7.48, 27.44], [-0.51, 9.49, 26.09], [1.67, 3.58, 25.87], [-3.39, 5.21, 25.53], [1.31, 7.72, 25.57], [-1.19, 3.44, 25.51], [-1.48, 7.26, 25.26], [3.42, 5.72, 25.27], [0.27, 5.46, 25.02], [0.56, 1.53, 25.05], [2.25, 8.67, 23.47], [-0.23, 8.35, 22.99], [-0.73, 4.44, 22.87], [-0.58, 1.19, 22.9], [1.7, 2.92, 22.86], [1.58, 6.17, 22.98], [-3.57, 4.79, 22.72], [3.49, 4.65, 23.07], [-2.02, 6.64, 22.88]], "largest_force_eV_per_A": 0.028}, "notes_on_the_results": {"warnings": ["The joined cell has rearranged, moving an atom of Pt in Pt₂Ge by 1.3 Å, and another search could end elsewhere.", "Alone, the slab of Pt₂Ge has rearranged, moving an atom of Pt by 1.7 Å, much as in the joined cell. Its bare levels are that slab's, and the work is measured against it."]}, "run_times": ["structure search with the learned potential PET-MAD and D3 (93 atoms): 171 s on 16 vCPUs (Intel Xeon).", "r²SCAN+rVV10 relaxation of a slab in our DFT code, 3 runs (45 to 93 atoms): 58 to 181 s each on 16 vCPUs (Intel Xeon).", "r²SCAN+rVV10 single point of a slab in our DFT code, 3 runs (45 to 93 atoms): 71 to 241 s each on 16 vCPUs (Intel Xeon)."]}